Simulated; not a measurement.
{"formula": "Cs2Hg3I8", "space_group": "Cm", "property": "relaxed structure and ground state", "method": {"name": "r²SCAN0", "program": "dft", "in_general": "The crystal is relaxed with density functional theory in a plane-wave PAW code, using r²SCAN0, a hybrid of r²SCAN with a quarter of exact exchange, with spin. DFT starts from a learned potential's guess (PET-MAD or PET-OMat) where that lies near the starting structure, and from the starting structure too where the guess goes far. A few collinear magnetic orders are tried wherever a moment survives, and the relaxation keeps the starting symmetry unless such an order lowers it. All this is at 0 K, for perfectly ordered crystals, without zero-point energy, spin–orbit coupling, a Hubbard U or long-range dispersion forces. Here r²SCAN relaxes each crystal first and searches its magnetic orders. r²SCAN0 then relaxes it again on a coarser k-mesh, and its energy is corrected to the usual mesh by the change that r²SCAN shows between the two. In HSE06, where we tested it, that leaves an error of about 2 meV per atom in an insulator, and up to 20 in a metal. Where both functionals give a crystal no moments and a gap of over 0.15 eV, and r²SCAN shows that the coarser mesh displaces its structure, that is corrected in the same way.", "caveats": ["r²SCAN0 is meant for wide gaps. In our tests, those that it put under 5 eV were 0.8 eV too wide on average.", "Spin–orbit coupling, which is left out, may narrow this gap. In our tests on 207 iodides, pooled over methods from PBE and r²SCAN to hybrids and G₀W₀, it took 0.2 eV off the gap in the median, and up to 0.5."]}, "structure": {"cell": {"a": 7.494, "b": 22.278, "c": 7.925, "beta": 109.38}, "sites": [["Cs", "4b", 0, 0.1341, 0], ["Hg", "2a", 0.1937, 0, 0.5243], ["Hg", "4b", 0.3544, 0.1917, 0.626], ["I", "2a", 0.2788, 0, 0.8825], ["I", "2a", 0.8648, 0, 0.2493], ["I", "4b", -0.0011, 0.3091, 0.99], ["I", "4b", 0.4467, 0.3045, 0.4942], ["I", "4b", 0.4393, 0.0954, 0.4434]], "relaxed_in": "r²SCAN0", "starting_structure": "a calculated one from the Materials Project", "before_relaxation": {"space_group": "Cm", "cell": {"a": 7.494, "b": 22.362, "c": 7.89, "beta": 109.2}, "sites": [["Cs", "4b", 0, 0.1328, 0], ["Hg", "2a", 0.2146, 0, 0.5385], ["Hg", "4b", 0.3611, 0.1924, 0.6295], ["I", "2a", 0.3013, 0, 0.9017], ["I", "2a", 0.8767, 0, 0.2675], ["I", "4b", 0.0023, 0.3075, 0.9974], ["I", "4b", 0.451, 0.306, 0.4931], ["I", "4b", 0.4538, 0.0957, 0.4472]]}}, "values": {"volume_Å3_per_atom": 48.01, "density_g_per_cm3": 5.01, "formation_energy_eV_per_atom": -0.914, "band_gap_eV": 3.66, "least_direct_gap_eV": 3.66, "magnetic_order": "none"}, "notes_on_the_results": {"notes": ["Relaxed Cs₂Hg₃I₈: space group Cm, 13 atoms in the primitive cell, 48.01 Å³ per atom, 5.01 g/cm³", "Neighbours: Cs has 8 I at 3.90 to 4.29 Å [1 more I at 5.06 Å]. Hg1 has 4 I (2 at 2.69 and 2 at 3.02 Å) [HgI₄, with angles of 90, 106, 107 and 133°]. Hg2 has 4 I at 2.72 to 2.89 Å [HgI₄ tetrahedron, angles 101 to 118°]. I1 and I2 have 1 Hg at 2.69 Å and 2 Cs at 3.90 to 3.93 Å. I3 has 1 Hg at 2.72 Å and 3 Cs (1 at 3.90, 1 at 3.94 and 1 at 3.97 Å). I4 has 2 Hg at 2.88 and 2.89 Å (104° apart) and 2 Cs at 4.13 and 4.29 Å. I5 has 2 Hg at 2.78 and 3.02 Å (100° apart) and 1 Cs at 4.03 Å.", "Formation energy: −0.914 eV per atom, from bcc Cs (space group Im-3m), bcc Hg (space group Im-3m; r²SCAN0 puts this form 18 meV per atom lower than α-Hg) and solid I₂ (space group Cmce).", "Magnetism: no moments.", "r²SCAN had relaxed the crystal to 48.23 Å³ per atom.", "Band gap (r²SCAN0): 3.66 eV, direct, at Γ. Spin–orbit coupling, which is left out, may narrow this gap. In our tests on 207 iodides, pooled over methods from PBE and r²SCAN to hybrids and G₀W₀, it took 0.2 eV off the gap in the median, and up to 0.5. On this structure r²SCAN's gap is 2.21 eV, and direct. r²SCAN0 is meant for wide gaps. In our tests, those that it put under 5 eV were 0.8 eV too wide on average."]}, "run_times": {"this_calculation": ["r²SCAN single point, 3 runs (13 atoms): from 15 s (10 k-points) to 56 s (15 k-points, spin-polarised) on 4 vCPUs, summing to 2.0 min.", "r²SCAN relaxation, 2 runs (13 atoms): 15 s (15 k-points, 7 steps) and 24 s (60 k-points, 2 steps) on 16 vCPUs.", "r²SCAN0 relaxation (13 atoms, 10 k-points, 7 steps): 1.8 min on 16 vCPUs (AMD EPYC).", "r²SCAN single point with band energies (13 atoms, 15 k-points, bands at 64 k-points): 24 s on 16 vCPUs (AMD EPYC).", "r²SCAN single point with band energies (13 atoms, 15 k-points, bands at 5 k-points): 20 s on 4 vCPUs (AMD EPYC).", "r²SCAN0 single point with band energies (13 atoms, 15 k-points, bands at 1 k-point): 63 s on 32 vCPUs (AMD EPYC).", "Together these used 88 vCPU-minutes."]}}